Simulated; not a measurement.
{"formula": "Sm3WO6(BO3)", "space_group": "P6_3", "property": "elastic stiffness", "method": {"name": "r²SCAN, from the stresses under strains of about 1% with the atoms relaxed, at 0 K", "program": "our DFT code", "known_error": "In our tests of r²SCAN on semiconductors and insulators without moments, the bulk modulus was typically 6% from the measured one (167 crystals), and the shear modulus 4%, mostly too high (57)."}, "notes": ["The constants are the independent ones, in Voigt's notation, with x along a and y in the plane of a and b.", "The first three moduli are a polycrystal's, as Hill's means of Reuss's and Voigt's bounds, and they give the sound speeds and the Debye temperature. The hydrostatic bulk modulus is a single crystal's, in the limit of zero pressure. The minimum conductivity is Cahill's estimate of what vibrations alone would carry in the same solid fully disordered, at high temperature, and isn't the crystal's.", "An elastically stable crystal can still have unstable vibrations.", "With 4f held in the core, any softening from those electrons' order or their response to a strain is left out. In our tests on 19 such crystals of trivalent lanthanides, eight of them elements, the bulk modulus was typically 4% from the measured one.", "The values leave out spin–orbit coupling.", "The remaining notes are on the crystal's structure and ground state.", "Sm is calculated as trivalent, with its 4f electrons held in the core, so their moment and levels are left out. Its PAW file is pslibrary's, regenerated with an added f projector that was set by agreement with VASP.", "Sm's empty 4f level may really lie below the conduction band, and narrow the gap.", "The gap in r²SCAN is usually too narrow, unless a real 4f level lies inside it.", "The ground state's values with spin–orbit coupling are our DFT code's without it, plus the changes that VASP finds in r²SCAN, since our DFT code can't add it with our PAW files that hold 4f electrons in the core."], "values": {"bulk_modulus_GPa": 139, "shear_modulus_GPa": 63.6, "young_modulus_GPa": 165, "poisson_ratio": 0.3, "elastically_stable": true, "elastic_constants_GPa": {"C11": 230, "C12": 98.8, "C13": 91.4, "C33": 229, "C44": 58.5}, "density_g_per_cm3": 7.5, "hydrostatic_bulk_modulus_GPa": 139, "bulk_modulus_bounds_GPa": [139, 139], "shear_modulus_bounds_GPa": [63.4, 63.7], "universal_anisotropy_index": 0.03, "bulk_over_shear_modulus": 2.19, "young_moduli_along_x_y_z_GPa": [174, 174, 179], "linear_compressibilities_along_x_y_z_per_TPa": [2.35, 2.35, 2.49], "longitudinal_sound_speed_km_per_s": 5.46, "transverse_sound_speed_km_per_s": 2.91, "mean_sound_speed_km_per_s": 3.25, "debye_temperature_K": 417, "minimum_lattice_thermal_conductivity_W_per_m_K": 1.2}, "structure": {"cell": {"a": 8.602, "c": 5.457}, "sites": [["Sm", "6c", 0.0838, 0.3584, 0], ["W", "2b", "1/3", "2/3", 0.4583], ["B", "2a", 0, 0, 0.3409], ["O", "6c", 0.048, 0.1778, 0.3496], ["O", "6c", 0.1366, 0.6204, 0.229], ["O", "6c", 0.1992, 0.73, 0.6631]], "relaxed_in": "r²SCAN", "starting_structure": "a calculated one from the Materials Project"}, "ground_state": {"method": "r²SCAN", "program": "our DFT code", "energy_above_hull_meV_per_atom": 0, "magnetic_order_without_4f_moments": "none"}, "run_times": {"this_property": ["Our DFT code, r²SCAN relaxation in a fixed cell for the elastic constants, 5 runs (28 atoms, 96 k-points): from 17 s (2 steps) to 69 s (6 steps) on 16 vCPUs (AMD EPYC), summing to 3.1 min."]}}